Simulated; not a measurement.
{"material": "amorphous HfSiO₄", "defect": "Ce in place of Hf", "method": "These results are calculated by density functional theory, in the hybrid HSE06 unless a key names another functional. The film is modelled by 6 periodic cells, with no surface, which were chosen from 8 for a low energy, a wide gap and few dangling bonds. First the learned potential PET-MAD-S 1.6 quenched them from the melt at about 70 K/ps, with springs to keep hot anions from pairing. r²SCAN then aged each by keeping whichever of over 100 local disturbances lowered it, and r²SCAN+rVV10 relaxed it to zero stress. Plain r²SCAN then relaxed its atoms once more. Each site is a random Hf atom of a cell. The film only relaxes about the defect, and isn't melted or annealed with it, so an impurity that was there during growth may be bonded otherwise. Our plane-wave PAW DFT code relaxed each charge at fixed volume and spin, first in r²SCAN (500 eV) from distorted starts and from the neighbouring charges' structures, and then in HSE06 (450 eV) from the best of those, at Γ. Spin–orbit coupling and zero-point motion are left out. Charged cells have Kumagai and Oba's correction, and vertical levels that of Gake et al., both in our own code, with the film's dielectric constants from perturbation theory in r²SCAN, at Γ in one to three of its cells.", "known_error": "In our tests, mostly on vacancies, H and main-group guests in oxides and nitrides, a site's thermodynamic level in HSE06 moved by 0.05 eV in VASP at the same structures (root mean square), by 0.2 in a cell four times as large, and by 0.2 with 60% more starts, which moved a mean of six sites by 0.1. Most hardly moved, and a few by 1 eV or more. Those starts moved HSE06's vertical levels by 0.4 eV, and formation energies in both HSE06 and r²SCAN by 0.2, apart from two sites in Si₃N₄. Where we compared them, HSE06's gaps of such cells lay from about 1.5 eV under measured ones (SiO₂ and AlN) to about 1 over (Nb₂O₅), so whether a level near an edge is in a real film's gap isn't settled.", "check_against_measurements": "In HSE06, eleven vertical levels in amorphous oxides were 0.9 eV from measured absorption, photoemission and detrapping energies (root mean square), which misses our bar of 0.6, though an absorption also has the attraction that these leave out. The error in a change was 1.2 eV, against 2.1 for predicting none. HSE06's thermodynamic levels in two silicate glasses failed against redox potentials in melts: under 80% of pairs were in order, and changes were worse than predicting none. A melt compensates each charge and these cells don't, and the errors follow the defect's charge, by about 1 eV for each unit.", "definitions": "A level is the Fermi level at which two relaxed charges are equal in energy, whatever barrier lies between them. A vertical level keeps the atoms of its first charge, and has no attraction between electron and hole. Each method's edges are its own highest filled and lowest empty levels of the same cell with nothing added. They can be tail states, and they and the film's own traps can lie on the miscoordinated atoms that a fast quench leaves. U is the level at which a charge gains an electron less that at which it loses one. It is given only at sites where every carrier is on or beside the defect, and the spin on the Ce changes in both steps with no bond between anions made or broken, so its mean needn't be the difference of the mean levels. A carrier counts as spread if under about half of it lies in a sphere of 15 atoms' volume. So small a cell can't hold a shallow, hydrogen-like state. A state with no unpaired electron is spin-restricted. Each method has its own state of each charge, which is the lowest that it found, except that one with a spread carrier has to be 0.7 eV lower to count, and one with a carrier trapped elsewhere 0.5 eV. Charges that weren't tried can be lower, as the film itself can trap further carriers. A bond is any contact within 0.45 Å of the covalent radii's sum that no third atom bridges at over 80°. Formation energies have the Fermi level at the method's own valence edge, and exchange atoms with fcc Ce and hcp Hf. They leave out what the glass itself gained, where undoing the defect shows a gain. If the Ce held all the change, its formal valence would be the charge plus 4.", "charges_tried": ["+1", "0", "−1"], "sites": 6, "levels": [{"charges": "+1/0", "above_valence_edge_in_hse06_ev": {"mean": 0.69, "standard_deviation": 0.19, "sites": 6}, "below_conduction_edge_in_hse06_ev": {"mean": 5.25, "standard_deviation": 0.21, "sites": 6}, "above_valence_edge_by_site_in_hse06_ev": [0.7, 0.85, 0.46, 0.97, 0.52, 0.66], "above_valence_edge_where_all_carriers_are_on_or_beside_the_defect_in_hse06_ev": {"mean": 0.64, "standard_deviation": 0.16, "sites": 5}, "above_valence_edge_in_r2scan_ev": {"mean": 0.0, "standard_deviation": 0.21, "sites": 6}, "notes_on_hse06": ["At 5 of the 6 sites the spin changes on the atoms beside the Ce, and hardly on the Ce itself.", "At 1 of the 6 sites a carrier lies mainly on the film's atoms beyond the defect's first neighbours at charge +1, in a trap that the film has anyway or that the defect made."]}, {"charges": "0/−1", "above_valence_edge_in_hse06_ev": {"mean": 3.05, "standard_deviation": 0.2, "sites": 6}, "below_conduction_edge_in_hse06_ev": {"mean": 2.89, "standard_deviation": 0.15, "sites": 6}, "above_valence_edge_by_site_in_hse06_ev": [2.83, 3.31, 3.09, 3.11, 3.15, 2.79], "above_valence_edge_in_r2scan_ev": {"mean": 2.65, "standard_deviation": 0.17, "sites": 6}}], "vertical_levels": [{"from_charge": "+1", "to_charge": "0", "above_valence_edge_in_hse06_ev": {"mean": 2.37, "standard_deviation": 0.19, "sites": 5}, "below_conduction_edge_in_hse06_ev": {"mean": 3.57, "standard_deviation": 0.2, "sites": 5}, "above_valence_edge_by_site_in_hse06_ev": [2.18, 2.59, 2.26, null, 2.25, 2.55], "notes_on_hse06": ["At 1 of the 6 sites there is no value, as a carrier lay away from the defect, the orbital nearest the gap wasn't the defect's, the changed state wasn't found on it, or a calculation failed. The mean leaves such sites out."]}, {"from_charge": "0", "to_charge": "−1", "above_valence_edge_in_hse06_ev": {"mean": 4.42, "standard_deviation": 0.16, "sites": 6}, "below_conduction_edge_in_hse06_ev": {"mean": 1.52, "standard_deviation": 0.1, "sites": 6}, "above_valence_edge_by_site_in_hse06_ev": [4.24, 4.68, 4.53, 4.38, 4.39, 4.31]}, {"from_charge": "−1", "to_charge": "0", "above_valence_edge_in_hse06_ev": {"mean": 1.71, "standard_deviation": 0.21, "sites": 6}, "below_conduction_edge_in_hse06_ev": {"mean": 4.23, "standard_deviation": 0.18, "sites": 6}, "above_valence_edge_by_site_in_hse06_ev": [1.58, 1.98, 1.67, 1.66, 1.92, 1.44]}], "states_in_hse06": [{"charge": "+1", "sites_by_where_its_carriers_lie": {"on or beside the defect": 5, "some trapped elsewhere in the film": 1}, "sites_where_it_is_the_lowest_of_the_charges_tried_somewhere_in_the_gap": 6, "sites_by_unpaired_electrons": {"1": 6}, "sites_by_element_with_most_spin": {"O": 6}, "the_guests_spin_and_bonds_are_of": "the 5 of these sites with no carrier elsewhere", "spin_on_the_added_Ce_where_the_state_has_unpaired_electrons": {"mean": -0.01, "standard_deviation": 0.01, "sites": 5}, "bonds_of_the_added_Ce": {"O": {"mean_number": 7.4, "mean_length_angstrom": 2.36}}, "formation_energy_in_r2scan_ev": {"mean": 0.74, "standard_deviation": 0.1, "sites": 6}}, {"charge": "0", "sites_where_it_is_the_lowest_of_the_charges_tried_somewhere_in_the_gap": 6, "sites_by_unpaired_electrons": {"0": 6}, "bonds_of_the_added_Ce": {"O": {"mean_number": 7.2, "mean_length_angstrom": 2.34}}, "formation_energy_in_r2scan_ev": {"mean": 0.75, "standard_deviation": 0.2, "sites": 6}}, {"charge": "−1", "sites_by_where_its_carriers_lie": {"on or beside the defect": 6}, "sites_where_it_is_the_lowest_of_the_charges_tried_somewhere_in_the_gap": 6, "sites_by_unpaired_electrons": {"1": 6}, "sites_by_element_with_most_spin": {"Ce": 6}, "sites_where_a_start_failed_so_that_the_lowest_state_may_be_missed": 1, "spin_on_the_added_Ce_where_the_state_has_unpaired_electrons": {"mean": 0.98, "standard_deviation": 0.01, "sites": 6}, "bonds_of_the_added_Ce": {"O": {"mean_number": 7.8, "mean_length_angstrom": 2.5}}, "formation_energy_in_r2scan_ev": {"mean": 3.39, "standard_deviation": 0.29, "sites": 6}}], "film": {"cells": 6, "atoms_in_a_cell": {"Hf": 18, "O": 72, "Si": 18}, "atoms_of_all_its_cells_by_number_of_bonds_in_r2scan": {"Hf": {"5": 20, "6": 59, "7": 25, "8": 4}, "O": {"2": 219, "3": 196, "4": 17}, "Si": {"4": 107, "5": 1}}, "density_in_r2scan_rvv10_g_per_cm3": 5.42, "static_dielectric_constant_in_r2scan": 9.19, "electronic_dielectric_constant_in_r2scan": 3.09, "gap_in_hse06_ev": 5.94, "gap_in_r2scan_ev": 4.77, "cells_found_to_trap_one_hole_stably_with_nothing_added_in_hse06": "6 of 6", "level_of_that_hole_above_valence_edge_in_hse06_ev": {"mean": 0.82, "standard_deviation": 0.19, "sites": 6}, "cells_found_to_trap_one_electron_stably_with_nothing_added_in_hse06": "6 of 6", "level_of_that_electron_above_valence_edge_in_hse06_ev": {"mean": 5.36, "standard_deviation": 0.13, "sites": 6}}, "run_times": ["a batch of r²SCAN relaxations in our DFT code, 75 runs (108 atoms): 13 to 6,835 s each on 16 vCPUs (AMD EPYC, Intel Xeon).", "a batch of HSE06 relaxations in our DFT code, 32 runs (108 atoms): 47 to 21,579 s each on 16 vCPUs (AMD EPYC, Intel Xeon).", "a batch of HSE06 single points in our DFT code, 6 runs (108 atoms): 1,572 to 6,572 s each on 16 vCPUs (AMD EPYC)."]}